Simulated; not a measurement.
{"formula": "Mg2PdAl3", "space_group": "R-3m", "property": "electric field gradients and quadrupole couplings", "method": {"name": "r²SCAN", "program": "dft", "known_error": "In our tests on 74 crystals, 83 quadrupole couplings of various elements lay typically 10% from the measured ones, and within 25% four times in five, though small ones can be far off."}, "notes": ["The gradients are for atoms at rest. Vzz is the tensor's principal value of largest size. A coupling is the size of eQVzz/h, for the isotope's tabulated quadrupole moment Q (Stone, IAEA, INDC(NDS)-0833, 2021)."], "caution": "Some of these results are doubtful; see the notes after them.", "structure": {"cell": {"a": 5.32, "c": 12.598}, "sites": [["Mg", "6c", 0, 0, 0.3737], ["Pd", "3a", 0, 0, 0], ["Al", "9d", 0.5, 0, 0.5]], "relaxed_in": "r²SCAN", "starting_structure": "a calculated one, made by putting other elements into a structure from the Materials Project or the Crystallography Open Database and relaxing it with the learned potential PET-OMat"}, "values": {"sites": {"Mg": {"Vzz_1e21_V_per_m2": -0.49, "asymmetry": 0.0, "isotope": "25Mg", "quadrupole_coupling_size_MHz": 2.35, "highest_NQR_line_MHz": 0.706}, "Pd": {"Vzz_1e21_V_per_m2": null}, "Al": {"Vzz_1e21_V_per_m2": -1.23, "asymmetry": 0.86, "Vzz_axis": "towards a neighbouring Pd", "isotope": "27Al", "quadrupole_coupling_size_MHz": 4.36, "highest_NQR_line_MHz": 1.18}}}, "ground_state": {"method": "r²SCAN", "program": "dft", "energy_above_hull_meV_per_atom": 36, "magnetic_order": "none"}, "notes_on_the_results": {"notes": ["In 10²¹ V/m², Vzz comes out as +0.23 (asymmetry 0.00) at Pd. That isn't given as a value, since it changes much with the k-points.", "By Löwdin's projections, Al's p orbital along the axis of Vzz holds 0.93 electrons, and the two across it 0.93 each on average. These counts move charge from anions to cations, so they compare only between sites with like neighbours, and to about 0.03 electron. In our tests an imbalance of under 0.2 electron followed the gradient poorly.", "At Mg, a coarser mesh of k-points may change the gradient by up to a quarter, or by 0.04 × 10²¹ V/m² where it is small.", "Where the asymmetry is near 1, Vzz's sign and axis say little.", "The remaining notes are on the crystal's structure and ground state.", "The crystal lies 36 meV per atom above another structure of this formula, one from Alexandria in space group P6_3/mmc."]}, "run_times": {"this_property": ["r²SCAN single point with electric field gradients (6 atoms, 16×16×16 k-mesh): 8 s on 16 vCPUs (AMD EPYC).", "r²SCAN single point with electric field gradients (6 atoms, 12×12×12 k-mesh): 13 s on 4 vCPUs (AMD EPYC).", "r²SCAN single point (6 atoms, 1,024 k-points): 10 s on 4 vCPUs (AMD EPYC).", "Together these used 3.7 vCPU-minutes."]}}